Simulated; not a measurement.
{"formula": "Ca3SnCl8", "space_group": "R-3m", "property": "Bader charges", "method": {"name": "r²SCAN+rVV10, with Bader's analysis of the density", "program": "our DFT code", "known_error": "In our tests on over 100 crystals, our DFT code's and VASP's mean charges of an element differed by 0.01 e in the median, and by about 0.3 e at most, in perchlorates, where our DFT code's match a calculation with all the electrons."}, "notes": ["A Bader charge is not an oxidation state: in a salt it's usually smaller, and in an alloy it also counts how the atoms share the space.", "Our own script averages the atoms' charges, and gives any maximum of the density on a bond between two like atoms of a non-metal or metalloid to those atoms.", "The values leave out spin–orbit coupling.", "The remaining notes are on the crystal's structure and ground state.", "The gap of a halide in r²SCAN+rVV10 is typically 25 to 35% too narrow, by our tests."], "structure": {"cell": {"a": 8.319, "c": 16.659}, "sites": [["Ca", "9d", 0.5, 0, 0.5], ["Sn", "3b", 0, 0, 0.5], ["Cl", "6c", 0, 0, 0.2492], ["Cl", "18h", 0.1615, 0.8385, 0.0835]], "relaxed_in": "r²SCAN+rVV10", "starting_structure": "a calculated one from the Alexandria database"}, "values": {"mean_charges_e": {"Ca": 1.6, "Sn": 1.35, "Cl": -0.77}, "mean_basin_volumes_Å3": {"Ca": 13.3, "Sn": 22.2, "Cl": 33.3}}, "ground_state": {"method": "r²SCAN+rVV10", "program": "our DFT code", "energy_above_hull_meV_per_atom": 41, "magnetic_order": "none"}, "run_times": {"this_property": ["Our DFT code, r²SCAN+rVV10 single point with Bader charges (12 atoms, 5×5×5 k-mesh): 34 s on 4 vCPUs (Intel Xeon)."]}}